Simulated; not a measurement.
{"formula": "KAmGeS4", "space_group": "P2_1", "property": "refractive index and optical absorption", "method": {"name": "r²SCAN+rVV10 by independent particles, moved to HSE06's gap, without excitons, local fields, phonons or spin–orbit coupling", "program": "dft", "known_error": "We have no test on magnets, and in our tests on 54 other crystals with direct gaps over 1.2 eV, it missed the refractive index measured below the gap by 3% on average."}, "notes": ["Spin–orbit coupling, which is left out, splits a partly filled f shell, and may change the gap and this spectrum markedly.", "The onsets share the error of HSE06's gap. We have no test on such magnets, and in our tests on four magnetic dioxides of actinides HSE06 missed the measured gap by 0.3 eV on average.", "Coordinates of k are in the reciprocal axes of the conventional cell.", "The remaining notes are on the crystal's structure and ground state.", "Nearly all the compounds of Am from which the hull is built are copies of like elements' compounds, so a missing competing phase is likelier than usual.", "A partly filled 5f shell has several states in r²SCAN, and a calculation can end in one that is up to 0.1 eV per atom above the lowest, with another gap and another ranking of the magnetic orders. In our tests against measurement, r²SCAN bound trivalent americium too weakly, by about 0.8 eV for each Am atom, and tetravalent by 0.4. So it can make americium divalent where it really isn't.", "The ground state's moments on americium are the spins alone, without the orbital moments that spin–orbit coupling brings. In trivalent americium, the usual kind, the orbital moment cancels the spin, so americium may really have no moment.", "r²SCAN puts the filled 5f levels of americium too high and the empty ones too low, so the real gap may be much wider than r²SCAN's.", "The ground state's two gaps alone don't show whether spin–orbit coupling has inverted the bands.", "With spin–orbit coupling a gap in r²SCAN+rVV10 is usually too narrow, unless the bands are inverted, so it needn't be nearer the real one than the gap without.", "r²SCAN+rVV10 can choose the wrong magnetic order, or give one to a crystal that really has none."], "caution": "Some of these results are doubtful; see the notes after them.", "values": {"refractive_index_at_long_wavelengths": 2.21, "electronic_permittivity": 4.89, "refractive_index_at_589_nm": 2.49, "refractive_index_at_589_nm_by_polarisation": {"nearly perpendicular to the ab plane": 2.29, "along b": 2.51, "at 4° from a": 2.65}, "birefringence_at_long_wavelengths": 0.15, "birefringence_at_589_nm": 0.359, "abbe_number": null, "onset_of_direct_absorption_at_1_per_μm_eV": 2.08, "onset_above_band_gap_eV": 0.07, "onset_of_direct_absorption_at_10_per_μm_eV": 2.38, "direct_absorption_at_589_nm_per_μm": 1.7, "efficiency_of_an_ideal_solar_cell_0.5_μm_thick_by_direct_absorption_percent": 19.5}, "structure": {"cell": {"a": 6.584, "b": 6.706, "c": 8.494, "beta": 107.61}, "sites": [["K", "2a", 0.2378, 0, 0.4366], ["Am", "2a", 0.2657, 0.0248, 0.9432], ["Ge", "2a", 0.2812, 0.4793, 0.1819], ["S", "2a", 0.0717, 0.4217, 0.9275], ["S", "2a", 0.0825, 0.472, 0.3464], ["S", "2a", 0.4725, 0.7428, 0.7726], ["S", "2a", 0.4771, 0.7522, 0.2091]], "relaxed_in": "r²SCAN+rVV10", "starting_structure": "a guess, made by putting other elements into another crystal's structure, with its cell estimated from like compounds, by learned potentials and a fit to DFT's volumes"}, "ground_state": {"method": "r²SCAN+rVV10", "program": "dft", "energy_above_hull_meV_per_atom": 0, "magnetic_order": "ferromagnetic", "kind_of_order_is_decided_in_this_method": false}, "notes_on_the_results": {"notes": ["Every transition is moved up by 1.61 eV, which makes the least direct gap 2.02 eV, as in HSE06. That is also its band gap, to within 0.02 eV.", "The transition across r²SCAN+rVV10's least direct gap, at a point near k = (0.09, 0, 0.45), is forbidden or nearly so: its Kane energy 2|p|²/m is under 0.01 eV. No transition at that point up to 3.0 eV higher has a mean Kane energy of 1 eV.", "Some polarisation reaches 1 per μm at 2.07 eV, and at 2.23 eV all of them do, a spread of 0.16 eV. The first polarisation lies at 19° from a and the last nearly perpendicular to the ab plane, 64° apart.", "Up to 9 eV, the mean ε₂, smoothed by 0.1 eV, has peaks of 1.9 at 2.4 eV, 1.2 at 3.6 eV and 8.5 at 8.4 eV.", "Light of 589 nm lies above the direct gap, so the index there is the real part of a complex one, which we haven't tested and which can change fast with the wavelength. The mean index doesn't rise from 656 nm to 486, where it is 2.36 and 2.08, so it has no Abbe number.", "Sunlight (AM1.5G) offers 14.3 mA/cm² above the band gap of 2.01 eV, of which a film 500 nm thick on a mirror, with no reflection at its front, absorbs 12.4. With only the radiative loss of a perfect absorber with that gap, a film's efficiency would be 19.5%. That is as uncertain as the absorption near the edge.", "The shift exceeds the gap that it corrects, so the strength of the absorption near the edge is uncertain. Where that absorption is strong, the index is uncertain too, even at long wavelengths. In a magnet one shift for all transitions is crude, and those within an ion's own shell, which colour many such crystals, are missing. With Am, spin–orbit coupling could lower the edge by anything from almost nothing to about 1.2 eV, and no value from this spectrum is corrected for that. If p, d or f levels of Am form a band edge, spin–orbit coupling mixes them, which can brighten a weak or forbidden transition, though not one that parity forbids, and can shrink the spread between polarisations. r²SCAN+rVV10 misplaces the f levels of Am, so the transitions from or to them are unreliable.", "The remaining notes are on the crystal's structure and ground state.", "The magnetic order is undecided, since the lowest states are too close to rank with confidence."]}, "run_times": {"this_property": ["HSE06 single point with band energies, 2 runs (14 atoms, 24 k-points, bands at 7 k-points, spin-polarised): 5.6 to 6.8 min each on 16 vCPUs.", "PBEsol+U single point, 2 runs (14 atoms, 12 k-points, spin-polarised): 21 to 42 s each on 4 vCPUs (Intel Xeon).", "PBEsol+U search for the lowest filling of the orbitals (14 atoms, 12 k-points, spin-polarised, light settings): 1.7 min on 4 vCPUs (Intel Xeon).", "r²SCAN+rVV10 single point with independent-particle optics, 2 runs (14 atoms, 120 k-points, spin-polarised): 1.7 min (1 k-point for the optics, 42 empty bands) and 10 min (89 empty bands, k·p interpolation between the k-points) on 16 vCPUs.", "Together these used 6.6 vCPU-hours."]}}